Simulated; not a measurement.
{"formula": "Ca4Sn3GeN8", "space_group": "R-3m", "property": "Bader charges", "method": {"name": "r²SCAN, with Bader's analysis of the density", "program": "our DFT code", "known_error": "In our tests on over 100 crystals, our DFT code's and VASP's mean charges of an element differed by 0.01 e in the median, and by about 0.3 e at most, in perchlorates, where our DFT code's match a calculation with all the electrons."}, "notes": ["A Bader charge is not an oxidation state: in a salt it's usually smaller, and in an alloy it also counts how the atoms share the space.", "Our own script averages the atoms' charges, and gives any maximum of the density on a bond between two like atoms of a non-metal or metalloid to those atoms.", "The values leave out spin–orbit coupling.", "The remaining notes are on the crystal's structure and ground state.", "The gap in r²SCAN is typically 20 to 30% too narrow, by our tests."], "values": {"mean_charges_e": {"Ca": 1.46, "Sn": 2.06, "Ge": 1.85, "N": -1.73}, "mean_basin_volumes_Å3": {"Ca": 11.3, "Sn": 11.7, "Ge": 9.2, "N": 14.1}}, "structure": {"cell": {"a": 6.531, "c": 16.426}, "sites": [["Ca", "3a", 0, 0, 0], ["Ca", "9e", 0.5, 0, 0], ["Sn", "9d", 0.5, 0, 0.5], ["Ge", "3b", 0, 0, 0.5], ["N", "6c", 0, 0, 0.2392], ["N", "18h", 0.1616, 0.8384, 0.5708]], "relaxed_in": "r²SCAN", "starting_structure": "a calculated one from the Alexandria database"}, "ground_state": {"method": "r²SCAN", "program": "our DFT code", "energy_above_hull_meV_per_atom": 102, "magnetic_order": "none"}, "run_times": {"this_property": ["Our DFT code, r²SCAN single point with Bader charges (16 atoms, 6×6×6 k-mesh): 20 s on 4 vCPUs (AMD EPYC)."]}}